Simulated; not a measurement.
{"formula": "Cs2Ag2Br5", "space_group": "P4/mmm", "property": "electric field gradients and quadrupole couplings", "method": {"name": "r²SCAN+rVV10", "program": "dft", "known_error": "In our tests on 74 crystals, 83 quadrupole couplings of various elements lay typically 10% from the measured ones, and within 25% four times in five, though small ones can be far off."}, "notes": ["The gradients are for atoms at rest. Vzz is the tensor's principal value of largest size. A coupling is the size of eQVzz/h, for the isotope's tabulated quadrupole moment Q (Stone, IAEA, INDC(NDS)-0833, 2021). A site's number counts its element's sites in the structure's order."], "caution": "Some of these results are doubtful; see the notes after them.", "structure": {"cell": {"a": 5.311, "c": 10.914}, "sites": [["Cs", "1a", 0, 0, 0], ["Cs", "1b", 0, 0, 0.5], ["Ag", "2h", 0.5, 0.5, 0.2533], ["Br", "1c", 0.5, 0.5, 0], ["Br", "4i", 0, 0.5, 0.277]], "relaxed_in": "r²SCAN+rVV10", "starting_structure": "a calculated one from the Alexandria database"}, "values": {"sites": {"Cs1": {"Vzz_1e21_V_per_m2": 3.14, "asymmetry": 0.0, "isotope": "133Cs", "quadrupole_coupling_size_MHz": 0.261, "highest_NQR_line_MHz": 0.056}, "Cs2": {"Vzz_1e21_V_per_m2": -6.23, "asymmetry": 0.0, "isotope": "133Cs", "quadrupole_coupling_size_MHz": 0.517, "highest_NQR_line_MHz": 0.111}, "Ag": {"Vzz_1e21_V_per_m2": -3.62, "asymmetry": 0.0}, "Br1": {"Vzz_1e21_V_per_m2": 17.9, "asymmetry": 0.0, "Vzz_axis": "along c (towards a neighbouring Ag)", "isotope": "79Br", "quadrupole_coupling_size_MHz": 134, "highest_NQR_line_MHz": 66.8}, "Br2": {"Vzz_1e21_V_per_m2": 40.3, "asymmetry": 0.15, "Vzz_axis": "at right angles to c (towards a neighbouring Ag)", "isotope": "79Br", "quadrupole_coupling_size_MHz": 301, "highest_NQR_line_MHz": 151}}}, "ground_state": {"method": "r²SCAN+rVV10", "program": "dft", "energy_above_hull_meV_per_atom": 29, "magnetic_order": "none"}, "notes_on_the_results": {"notes": ["By Löwdin's projections, Br1's p orbital along the axis of Vzz holds 1.80 electrons, and the two across it 1.87 each on average; Br2's p orbital along the axis of Vzz holds 1.64 electrons, and the two across it 1.89 each on average. These counts move charge from anions to cations, so they compare only between sites with like neighbours, and to about 0.03 electron. In our tests such counts followed large changes of a gradient, but not always those of about 10%.", "At Cs1, Cs2 and Ag, a coarser mesh of k-points may change the gradient by up to a quarter, or by 0.04 × 10²¹ V/m² where it is small.", "The remaining notes are on the crystal's structure and ground state.", "By the formula's charges, there are holes on its Ag or its anions, which r²SCAN+rVV10 may spread too far. So the real crystal may have moments or a gap, as most other salts with such holes do in our calculations."]}, "run_times": {"this_property": ["r²SCAN+rVV10 single point with electric field gradients, 2 runs (9 atoms): 14 s (1,280 k-points) and 14 s (576 k-points) on 16 vCPUs (Intel Xeon).", "r²SCAN+rVV10 single point (9 atoms, 294 k-points): 25 s on 4 vCPUs (Intel Xeon).", "Together these used 9.1 vCPU-minutes."]}}